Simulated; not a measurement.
{"formula": "Sr2PtBr", "space_group": "P2_1/m", "property": "optical response and colour of a metal", "method": {"name": "r²SCAN+rVV10", "program": "dft", "known_error": "In our tests on 21 metals, its reflectance near 633 nm missed the measured one by 4 percentage points in the median, but by 19 to 28 in copper, TiN and AuAl₂, and in an earlier test by 38 in VN."}, "notes": ["The spectrum is that of independent particles, without local fields or spin–orbit coupling. The free electrons' damping isn't calculated, but taken as 0.1 eV. The transitions between bands are smeared by 0.1 eV, and their lifetimes, which would smooth peaks and dips, are left out.", "A reflectance is a flat surface's at normal incidence, and the colour is that of its mirror reflection in daylight. They and ε are means over polarisations. The film is free-standing and has that mean ε, and the sunlight is AM1.5G. The sphere is far smaller than the wavelength, and a value for a range is a mean over photon energy. The dip is the lowest clear local minimum from 390 to 750 nm, and its place is only rough.", "The lowest plasmon is taken as the first energy at which ε₁ rises through zero with an ε₂ under 2, or under 5 if that zero is sharp. The strongest peak of energy loss can lie far higher."], "values": {"unscreened_plasma_energy_of_free_electrons_eV": 2.41, "least_unscreened_plasma_energy_over_polarisations_eV": 1.23, "polarisation_of_plasmon_and_onset": "in the direction in which the crystal conducts best", "lowest_plasmon_eV": 1.3, "interband_onset_eV": null, "width_of_clear_window_above_plasmon_eV": 0.0, "reflectance_percent": {"450 nm": 28, "550 nm": 30, "633 nm": 31, "650 nm": 32}, "permittivity_at_633_nm": {"ε1": 4.2, "ε2": 6.6}, "dip_in_reflectance": {"wavelength_nm": 420, "reflectance_percent": 25}, "interband_ε2": {"0.5 eV": 19, "0.75 eV": 13, "1 eV": 9.0, "1.25 eV": 3.7, "1.5 eV": 3.3, "2 eV": 6.6, "3 eV": 4.6, "5 eV": 3.5}, "colour_CIELAB": {"L*": 62, "a*": 0, "b*": 3, "C*": 3}, "sunlight_absorbed_by_an_opaque_piece_percent": 64, "daylight_through_a_10_nm_film_percent": 54, "width_of_hyperbolic_range_eV": 0.42, "absorption_of_a_small_sphere_in_water_um2_per_um3": {"400 to 700 nm": 20, "700 to 1350 nm": 11}, "mean_interband_ε2_from_800_to_2500_nm": 8.7}, "structure": {"cell": {"a": 6.151, "b": 4.44, "c": 8.826, "beta": 100.86}, "sites": [["Sr", "2e", 0.1755, 0.25, 0.1432], ["Sr", "2e", 0.2997, 0.25, 0.7176], ["Pt", "2e", 0.6484, 0.25, 0.0437], ["Br", "2e", 0.7654, 0.25, 0.5681]], "relaxed_in": "r²SCAN+rVV10", "starting_structure": "a guess, made by putting other elements into another crystal's structure, and relaxing or resizing it with learned potentials"}, "ground_state": {"method": "r²SCAN+rVV10", "program": "dft", "energy_above_hull_meV_per_atom": 7, "magnetic_order": "none"}, "notes_on_the_results": {"notes": ["The free electrons' plasma energy is 2.41 eV (3.1 along b, 2.5 along a and 1.2 perpendicular to the ab plane). The plasmon is given for light polarised in the direction in which the crystal conducts best. With the transitions between bands, the lowest plasmon lies at 1.30 eV, where that polarisation's ε₁ rises through zero and ε₂, with the free electrons' part, is 2.7. With such a loss a zero counts only if its width is under a fifth of its energy, and this one's width is 0.19 eV, which depends on the assumed damping.", "Up to 8 eV, the mean ε₂ of the transitions between bands has local peaks of 6.7 at 2.1 eV, 6.5 at 3.4 eV and 4.1 at 7.7 eV. For light polarised in the direction in which the crystal conducts best, the ε₂ of the transitions between bands is already over 1 at 0.3 eV, the lowest energy that is looked at, so no onset is given. It is over 1 at the plasmon, so no clear window, in which it would stay under 1, opens there.", "At 633 nm, depending on the polarisation, the reflectance runs from 27 to 37%, a contrast of 10 points.", "Between 0.5 and 5 eV, a small sphere of it in water absorbs with its most prominent peak at 1.21 eV, where its cross-section for each volume is 18 μm² per μm³ and ε is −2.5 + 3.3i for the polarisation that absorbs most. By 5 eV that cross-section has risen further, to 49. The sphere's plasmon needs ε₁ near −3.5 and a small ε₂.", "From 0.86 eV to 1.28 eV the crystal is hyperbolic: ε₁ is negative for one polarisation and positive for another, and in both larger in size than ε₂. The loss matters least at 0.96 eV, where ε is −9.4 + 6.0i along b and 6.7 + 5.2i nearly perpendicular to the ab plane. Its lower end is set by the positive ε₁, and just beyond it ε is 7.2 + 7.7i at 25° from c. Its upper end is set by the negative ε₁, and just beyond it ε is −5.2 + 5.3i along a."]}, "run_times": {"this_property": ["r²SCAN+rVV10 single point with independent-particle optics (8 atoms, 252 k-points, 141 bands, k·p interpolation between the k-points): 64 s on 16 vCPUs (Intel Xeon)."]}}